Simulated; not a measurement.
{"formula": "BaRh2", "space_group": "Fd-3m", "property": "plasma frequency and Fermi velocity", "method": {"name": "r²SCAN", "program": "The DFT code and BoltzTraP2 26.3.1", "known_error": "In our tests on 28 metals, its plasma frequencies missed the measured ones by 13% in the median and were mostly too high, most of all in the magnets Fe and FeSn, at 1.7 and 2.6 times the measured."}, "notes": ["BoltzTraP2 interpolated the bands from 165 irreducible k-points. The sums over the Fermi surface are at 300 K, without spin–orbit coupling. The plasma frequency is Drude's, unscreened. All electrons are taken to have one mean free path λ, which isn't calculated. Correlations that make electrons heavier are left out.", "These are the figures of the magnetic order that is given, and can change much with that order.", "The remaining notes are on the crystal's structure and ground state.", "A real form can lie above another if it is made at high pressure or temperature. DFT can also misrank two forms, as r²SCAN puts rutile above anatase, and hcp Co above bcc."], "caution": "The crystal's structure or ground state is in some doubt; see the notes after the results.", "values": {"plasma_frequency_eV": 3.94, "rms_fermi_velocity_1e5_m_per_s": 3.86, "resistivity_times_mean_free_path_1e-16_ohm_m2": 14.6, "spin_polarisation_of_current_percent": 32}, "structure": {"origin_choice": 2, "cell": {"a": 7.859}, "sites": [["Ba", "8a", 0.125, 0.125, 0.125], ["Rh", "16d", 0.5, 0.5, 0.5]], "relaxed_in": "r²SCAN", "starting_structure": "a calculated one from the Materials Project"}, "ground_state": {"method": "r²SCAN", "program": "dft", "energy_above_hull_meV_per_atom": 42, "magnetic_order": "ferromagnetic"}, "notes_on_the_results": {"notes": ["The mean plasma frequency is 3.20 eV for the majority spin and 2.30 eV for the minority spin, which add in squares. In these sums the two spins have 0.27 and 0.54 states per eV and atom, with root-mean-square velocities of 5.43 and 2.76 × 10⁵ m/s. With one relaxation time, the current's spin polarisation is 32%, in favour of the majority spin.", "The remaining notes are on the crystal's structure and ground state.", "The crystal lies 42 meV per atom above another structure of this formula, one from our own calculations in space group P4_332.", "DFT often gives a metal weak moments that the real one lacks, so this one's may not be real."]}, "run_times": {"this_property": ["r²SCAN single point with band energies, 2 runs (6 atoms, 9×9×9 k-mesh, spin-polarised): 13 s (bands at 35 k-points) and 15 s (bands at 72 k-points) on 4 vCPUs (AMD EPYC).", "r²SCAN single point with band energies, 3 runs (6 atoms, 9×9×9 k-mesh, spin-polarised): from 7 s (bands at 165 k-points) to 28 s (bands at 320 k-points) on 16 vCPUs (AMD EPYC), summing to 63 s.", "BoltzTraP2, band interpolation and Boltzmann transport, 3 runs (6 atoms, 16 bands): from 15 s (72 irreducible k-points) to 21 s (35 irreducible k-points) on 4 vCPUs (Intel Xeon), summing to 54 s.", "Together these used 22 vCPU-minutes."]}}